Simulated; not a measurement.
{"formula": "Hf2Cr3Ir", "space_group": "P6_3/mmc", "property": "Bader charges", "method": {"name": "r²SCAN, with Bader's analysis of the density", "program": "our DFT code", "known_error": "In our tests on over 100 crystals, our DFT code's and VASP's mean charges of an element differed by 0.01 e in the median, and by about 0.3 e at most, in perchlorates, where our DFT code's match a calculation with all the electrons."}, "notes": ["A Bader charge is not an oxidation state: in a salt it's usually smaller, and in an alloy it also counts how the atoms share the space.", "Our own script averages the atoms' charges, and gives any maximum of the density on a bond between two like atoms of a non-metal or metalloid to those atoms.", "Electrons between the atoms, as in an electride, count as an atom's unless the density has a maximum there.", "The values leave out spin–orbit coupling.", "The remaining notes are on the crystal's structure and ground state.", "r²SCAN puts the magnetic metals Cr, Fe and Co too low in energy beside many of their compounds, so one that has been made can seem unstable, most of all where that element is among its competing phases.", "A non-collinear magnetic order, of which none was calculated, may be lower.", "r²SCAN can give a metal moments that are too large, or that the real one lacks, and can choose the wrong order."], "caution": "The crystal's structure or ground state is in some doubt; see the notes after the results.", "values": {"mean_charges_e": {"Hf": 1.37, "Cr": -0.12, "Ir": -2.39}, "mean_basin_volumes_Å3": {"Hf": 14.5, "Cr": 13.9, "Ir": 24.0}}, "structure": {"cell": {"a": 5.05, "c": 8.583}, "sites": [["Hf", "4f", "1/3", "2/3", 0.0656], ["Cr", "6h", 0.8279, 0.6558, 0.25], ["Ir", "2a", 0, 0, 0]], "relaxed_in": "r²SCAN", "starting_structure": "a calculated one, made by putting other elements into a structure from the Materials Project or the Crystallography Open Database and relaxing it with the learned potential PET-OMat"}, "ground_state": {"method": "r²SCAN", "program": "our DFT code", "energy_above_hull_meV_per_atom": 106, "magnetic_order": "ferrimagnetic"}, "notes_on_the_results": {"notes": ["The remaining notes are on the crystal's structure and ground state.", "In its magnetic order, a distortion strains the crystal by up to 2.6% and shifts atoms by up to 0.03 Å, which is averaged out in the structure that is given."]}, "run_times": {"this_property": ["Our DFT code, r²SCAN single point with Bader charges (12 atoms, 600 k-points, spin-polarised): 76 s on 16 vCPUs (AMD EPYC)."]}}